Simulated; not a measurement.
{"guest": "Br", "face": "tetragonal MoSi₂(112)", "about": "Br in place of Mo, from the face inwards. That bears on whether it gathers at the face of a growing film of MoSi2, or is buried in it. The face was cut from the crystal with a = 3.22, c = 7.87 Å, with Si outermost. Its outer atoms shift off their symmetric places, in patterns that lie within 0.02 eV a cell of one another.", "method": "Plane-wave PAW DFT in VASP 6.6.1, with its usual datasets at 450 eV. rev-vdW-DF2 made the structures, from the proposals of the learned potential PET-MAD. RPBE, BEEF-vdW and r²SCAN+rVV10 are single points on those, with all lengths scaled to each one's own lattice. The face is an ideal one, in a small cell with no other defect, and energies are electronic unless they say otherwise. The slab is Mo20Si48, 10.3 Å thick with its lowest 20 atoms held, in a cell of 0.83 nm² by 24 Å. Its k-mesh is 3×2 shifted for structures and 4×4 shifted for energies, which are extrapolated from a Gaussian smearing of 0.2 eV, and have a dipole correction. The slab's runs have no spin, and each state was tested for a magnet from one start in rev-vdW-DF2. As the clean slab relaxed, an atom moved by 0.34 Å from the ideal cut. Against rev-vdW-DF2's, lengths are +0.5% in RPBE, +0.0% in BEEF-vdW, -0.5% in r²SCAN+rVV10. The guest is counted from HBr less ½ H2, in the gas, and the atom that it replaces from solid Mo, which needn't be in equilibrium with this compound.", "search": "One Mo atom was replaced in each of 3 of its planes. At each site, PET-MAD relaxed 32 starts up to 1.5 Å off the site, and DFT the lowest one or two that stayed within 2.4 Å of it and left the other atoms on theirs. Any structure in which whole planes of the film had slid was set aside, even if lower, since these values are for the unfaulted film. The guest may be lower between the atoms, on top of the face, or where a neighbour has filled the site, none of which is sought here, and nor is any barrier.", "known_errors": ["Our check against measurements, mostly quoted ones, had only lone atoms in pure metals, with no halogen and only two on a lattice site. It added the interstitials' zero-point energies. For the deepest H's energy against the enthalpy of solution in the bulk, in 14 cases (H), rev-vdW-DF2 was off by a mean 0.11 eV (24% of their mean size), and by 21% in the changes between them, which met our mark. The first figure is 42% in RPBE, 52% in BEEF-vdW and 23% in r²SCAN+rVV10. For the face's state against the deepest, beside the enthalpy of segregation, in 15 cases (C, S, Si and H), rev-vdW-DF2 was off by a mean 0.29 eV (23% of their mean size), and by 56% in the changes between them, which missed our mark. The first figure is 25% in RPBE, 25% in BEEF-vdW and 30% in r²SCAN+rVV10. Those on a lattice site were off by 0.70 eV (50%) and 0.75 eV (79%), against measurements that we had marked beforehand as weak.", "In random samples, the differences between a case's states and tops moved by a mean 0.01 eV (1% of their mean size) and at most 0.10 eV, in 174 cases, with two more k-points each way in rev-vdW-DF2. Lone atoms' formation energies then moved by a mean 0.01 eV (1% of their mean size) and at most 0.14 eV, in 171 cases. The Bader charges' grid wasn't tested.", "Our DFT code, a second code with its own datasets, differed on the energies between states and tops by a mean 0.02 eV (1% of their mean size) and at most 0.14 eV, in 122 cases, and in r²SCAN+rVV10 by a mean 0.02 eV (1% of their mean size) and at most 0.15 eV, in 122 cases. It didn't repeat the formation energies.", "On lattice sites, a larger slab moved those differences in rev-vdW-DF2 by a mean 0.11 eV (13% of their mean size) and at most 0.53 eV, in 18 cases, and the formation energies by a mean 0.09 eV (5% of their mean size) and at most 0.59 eV, in 20 cases.", "Between the atoms, a larger slab moved those differences in rev-vdW-DF2 by a mean 0.08 eV (4% of their mean size) and at most 0.37 eV, in 9 cases, and the formation energies by a mean 0.05 eV (4% of their mean size) and at most 0.20 eV, in 9 cases.", "With three times the starts, on the same potential, 1 of 119 states and 1 of 15 tops were new or over 0.05 eV lower."], "sites": [{"site_under_the_outermost_atoms_Å": 1.1, "outcome": "No minimum was found with the guest on that site. DFT's starts ended 2 with the guest over 2.4 Å from the site."}, {"site_under_the_outermost_atoms_Å": 3.1, "the_guest_lies": "beside or over the vacancy, rather than in it", "formation_energy_eV": {"rev-vdW-DF2": 5.83, "RPBE": 6.64, "BEEF-vdW": 6.48, "r²SCAN+rVV10": 6.77, "range": "0.94 eV, 15% of their mean size", "signs": "agree"}, "energy_over_that_at_5.0_Å_eV": {"rev-vdW-DF2": -1.15, "RPBE": -1.13, "BEEF-vdW": -1.17, "r²SCAN+rVV10": -1.3, "range": "0.17 eV, 14% of their mean size", "signs": "agree"}, "in_rev-vdW-DF2": {"move_off_the_site_Å": 0.87, "height_over_the_clean_face's_outermost_atoms_Å": -2.33, "nearest_neighbours_Å": {"Si": [2.42, 2.49, 2.6, 2.88, 2.88, 2.95], "Mo": [2.62]}, "bader_charge_e": -0.66, "largest_move_of_a_film_atom_Å": 0.77, "it_and_its_neighbours_Å": "Br 0.00 0.00 -2.33; Si -2.20 -0.99 -2.44; Si 0.38 0.52 0.07; Si 0.31 -2.10 -0.83; Mo -1.90 1.39 -1.17; Si -2.00 1.48 -3.78; Si 2.76 -0.82 -2.46; Si 0.35 -1.99 -4.48"}}, {"site_under_the_outermost_atoms_Å": 5.0, "the_guest_lies": "in the site", "formation_energy_eV": {"rev-vdW-DF2": 6.98, "RPBE": 7.78, "BEEF-vdW": 7.65, "r²SCAN+rVV10": 8.07, "range": "1.09 eV, 14% of their mean size", "signs": "agree"}, "in_rev-vdW-DF2": {"move_off_the_site_Å": 0.74, "height_over_the_clean_face's_outermost_atoms_Å": -4.86, "nearest_neighbours_Å": {"Si": [2.4, 2.43, 2.49, 2.79, 2.82, 2.87, 2.9], "Mo": [2.63]}, "bader_charge_e": -0.74, "largest_move_of_a_film_atom_Å": 0.38, "it_and_its_neighbours_Å": "Br 0.00 0.00 -4.86; Si 0.50 1.88 -3.45; Si -2.17 0.54 -5.80; Si 0.35 1.86 -6.48; Mo -1.85 0.47 -3.06; Si -2.00 -1.86 -4.30; Si 0.47 -0.70 -2.17; Si 0.36 -0.62 -7.64; Si 2.75 0.46 -5.64"}}], "doubts": ["Some of these results are doubtful; see the notes after them."], "notes_on_the_results": {"doubts": ["The state at 3.1 Å isn't the lowest that was found. A structure with one of the film's atoms moved by over 1.5 Å lies 2.45 eV lower, in rev-vdW-DF2 on the structures' mesh, and such structures weren't sought for themselves.", "The state at 5.0 Å isn't the lowest that was found. A structure with one of the film's atoms moved by over 1.5 Å lies 0.70 eV lower, in rev-vdW-DF2 on the structures' mesh, and such structures weren't sought for themselves."]}, "run_times": ["rev-vdW-DF2 single points on a crystal at several volumes in VASP, 2 runs (1 to 3 atoms): 353 to 444 s each on 16 vCPUs (AMD EPYC).", "RPBE single points on a crystal at several volumes in VASP, 2 runs (1 to 3 atoms): 25 to 72 s each on 16 vCPUs (AMD EPYC).", "BEEF-vdW single points on a crystal at several volumes in VASP, 2 runs (1 to 3 atoms): 420 to 454 s each on 16 vCPUs (AMD EPYC).", "r²SCAN+rVV10 single points on a crystal at several volumes in VASP, 2 runs (1 to 3 atoms): 94 to 568 s each on 16 vCPUs (AMD EPYC).", "a search with the learned potential PET-MAD, 4 runs (68 atoms): 72 to 185 s each on 16 vCPUs (AMD EPYC, Intel Xeon).", "rev-vdW-DF2 relaxation of a slab in VASP, with the learned potential PET-MAD choosing the steps, 10 runs (68 atoms): 604 to 2,292 s each on 16 vCPUs (AMD EPYC, Intel Xeon).", "rev-vdW-DF2 single point on a slab in VASP, with Bader's charges by critic2, 5 runs (68 atoms): 592 to 734 s each on 16 vCPUs (AMD EPYC, Intel Xeon).", "RPBE, BEEF-vdW and r²SCAN+rVV10 single points on a slab in VASP, 3 runs (68 atoms): 2,379 to 3,827 s each on 16 vCPUs (AMD EPYC, Intel Xeon).", "rev-vdW-DF2 test for spin in VASP, 3 runs (68 atoms): 771 to 1,069 s each on 16 vCPUs (AMD EPYC).", "rev-vdW-DF2 relaxation of a molecule, and its single points in four functionals, in VASP, 2 runs (2 atoms): 132 to 145 s each on 16 vCPUs (AMD EPYC)."]}